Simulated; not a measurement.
{"formula": "HfTa3Fe8", "space_group": "R3m", "property": "relaxed structure and formation energy", "method": {"name": "r²SCAN", "program": "dft", "known_error": "On magnetic metals in our tests, it missed measured formation enthalpies by 0.08 eV per atom and volumes by 2% on average. Its competing phases and elements may have used any of our builds. Put on one zero, their energies agreed within 0.13 meV per atom in nine of ten, but about one magnetic run in fifty ended in another state."}, "notes": ["A learned potential took the relaxation's first steps, and DFT finished it. No distortion of lower symmetry was looked for, except any that an order of spins or orbitals brings, so the crystal may be unstable against one.", "The values with spin–orbit coupling rest on a further run, with no atom moved and the spins started along c. All the others leave it out.", "The hull is built from a list of measured and predicted phases of these elements, in the same method. Most of those were relaxed by a learned potential and then loosely by DFT, which in a few left the potential's cell as it was.", "In our tests the cohesive energies of 22 transition metals missed by 0.4 eV per atom on average, and a compound carries its elements' errors in proportion.", "The states at the Fermi level are averaged over about 0.1 eV.", "A label such as Ta1 counts that element's sites, in the structure's order.", "The formation energy is relative to hcp Hf, bcc Ta and ferromagnetic bcc Fe.", "Our list of phases has no other structure of this formula, so none was compared.", "r²SCAN puts the magnetic metals Cr, Fe and Co too low in energy beside many of their compounds, so one that has been made can seem unstable, most of all where that element is among its competing phases. In our tests, the formation energies of CoSb, Co₂P, Zr₂Co, HfCo₂, FeGe, FeSi and Cr₃Si lay about 0.1 to 0.2 eV per atom above measured ones, but those of Pt's alloys with Cr or Fe (CrPt₃, FePt, FePt₃ and Fe₃Pt) lay about as far below.", "r²SCAN can give a metal moments that are too large, or that the real one lacks, and can choose the wrong order."], "values": {"formation_energy_eV_per_atom": -0.116, "energy_above_hull_meV_per_atom": 10, "cohesive_energy_eV_per_atom": 5.75, "band_gap_eV": 0.0, "states_at_fermi_level_per_eV_per_atom": 0.86, "unenhanced_sommerfeld_coefficient_mJ_per_K2_per_mol_of_atoms": 2.03, "density_g_per_cm3": 11.83, "volume_Å3_per_atom": 13.66, "magnetic_order": "ferrimagnetic", "kind_of_order_is_decided_in_this_method": true, "net_moment_μB_per_formula_unit": 15.85, "formation_energy_with_spin_orbit_eV_per_atom": -0.121, "band_gap_with_spin_orbit_eV": 0.0, "states_at_fermi_level_with_spin_orbit_per_eV_per_atom": 0.84, "dimensions_of_bonding": 3, "is_polar": true, "nearest_neighbours_Å": {"Fe–Fe": 2.43, "Ta–Fe": 2.81, "Hf–Fe": 2.86}, "neighbours": {"Hf": "12 Fe (9 at 2.86 and 3 at 2.88 Å) and 4 Ta (3 at 3.01 and 1 at 3.02 Å)", "Ta1": "12 Fe (3 at 2.81, 3 at 2.85 and 6 at 2.88 Å), 3 Ta at 2.96 Å and 1 Hf at 3.02 Å", "Ta2": "12 Fe (3 at 2.83, 3 at 2.85 and 6 at 2.86 Å) and 4 Ta at 2.96 Å", "Ta3": "12 Fe (6 at 2.84, 3 at 2.87 and 3 at 2.91 Å), 1 Ta at 2.96 Å and 3 Hf at 3.01 Å", "Fe1": "6 Fe (3 at 2.44 and 3 at 2.45 Å), 3 Hf at 2.86 Å and 3 Ta at 2.87 Å [icosahedron]", "Fe2": "6 Fe at 2.43 Å and 6 Ta at 2.85 Å [icosahedron]", "Fe3": "6 Fe (1 at 2.43, 4 at 2.44 and 1 at 2.45 Å), 4 Ta (1 at 2.83, 2 at 2.88 and 1 at 2.91 Å) and 2 Hf at 2.86 Å [icosahedron]", "Fe4": "6 Fe (1 at 2.43 and 5 at 2.44 Å), 5 Ta (1 at 2.81, 2 at 2.84 and 2 at 2.86 Å) and 1 Hf at 2.88 Å [icosahedron]"}, "lowest_mixture_of_other_formulas": [{"formula": "TaFe2", "space_group": "P6_3/mmc", "share_of_atoms": 0.75, "formation_energy_eV_per_atom": -0.083, "structure_is_from": "the Materials Project"}, {"formula": "HfFe2", "space_group": "Fd-3m", "share_of_atoms": 0.25, "formation_energy_eV_per_atom": -0.256, "structure_is_from": "the Materials Project"}], "energy_above_that_mixture_meV_per_atom": 10}, "structure": {"cell": {"a": 4.875, "c": 23.903}, "sites": [["Hf", "3a", 0, 0, 0], ["Ta", "3a", 0, 0, 0.1265], ["Ta", "3a", 0, 0, 0.4988], ["Ta", "3a", 0, 0, 0.6226], ["Fe", "3a", 0, 0, 0.3118], ["Fe", "3a", 0, 0, 0.8123], ["Fe", "9b", 0.1668, 0.8332, 0.3959], ["Fe", "9b", 0.1667, 0.8333, 0.895]], "relaxed_in": "r²SCAN", "before_relaxation": {"source": "a guess, made by putting other elements into another crystal's structure, and relaxing or resizing it with learned potentials", "space_group": "R3m", "cell": {"a": 4.868, "c": 23.842}, "sites": [["Hf", "3a", 0, 0, 0], ["Ta", "3a", 0, 0, 0.1263], ["Ta", "3a", 0, 0, 0.4985], ["Ta", "3a", 0, 0, 0.6223], ["Fe", "3a", 0, 0, 0.3121], ["Fe", "3a", 0, 0, 0.8123], ["Fe", "9b", 0.1669, 0.8331, 0.3961], ["Fe", "9b", 0.1668, 0.8332, 0.895]]}}, "notes_on_the_results": {"notes": ["The relaxed crystal is itself among the listed phases, one built by analogy with a form of TiTa₃Fe₈."]}, "run_times": {"relaxation_and_ground_state": ["The learned potential PET-OMat, first guess at the structure, which DFT may not use (12 atoms): 8 s on 4 vCPUs (AMD EPYC).", "r²SCAN single point, 3 runs (12 atoms, spin-polarised): from 38 s to 43 s (both of those: 196 k-points, light settings) on 4 vCPUs (AMD EPYC), summing to 2.1 min.", "r²SCAN relaxation, 4 runs (spin-polarised): from 25 s (12 atoms, 256 k-points, 6 steps) to 56 s (24 atoms, 128 k-points, 6 steps) on 16 vCPUs (AMD EPYC), summing to 2.7 min.", "r²SCAN single point, 15 runs (12 atoms, light settings): from 13 s (196 k-points) to 46 s (196 k-points, spin-polarised) on 4 vCPUs, summing to 7.3 min.", "r²SCAN single point, 14 runs (spin-polarised): from 14 s (24 atoms, 98 k-points, light settings) to 51 s (24 atoms, 392 k-points) on 16 vCPUs (AMD EPYC), summing to 6.2 min.", "r²SCAN single point with band energies (12 atoms, 784 k-points, bands at 154 k-points, spin-polarised): 58 s on 16 vCPUs (AMD EPYC).", "r²SCAN single point with density of states (12 atoms, 108 k-points, 864-point k-mesh for the density of states, spin-polarised): 22 s on 16 vCPUs (AMD EPYC).", "r²SCAN+SOC single point with density of states (12 atoms, 108 k-points, 864-point k-mesh for the density of states): 63 s on 16 vCPUs (AMD EPYC).", "Together these used 3.6 vCPU-hours."]}}